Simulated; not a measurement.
{"formula": "Li4CeCu3F12", "space_group": "Im-3", "property": "band gap", "method": {"name": "HSE06, without phonons or spin–orbit coupling", "program": "dft"}, "notes": ["HSE06 exaggerates a metal's splitting of the spins, and can make a half-metal of one that really has no such gap, or no moments.", "The calculation keeps the crystal's symmetry, so it could miss a gap that needs orbitals or charges to order, or atoms to pair.", "The remaining notes are on the crystal's structure and ground state.", "r²SCAN+U can choose the wrong magnetic order, or give one to a crystal that really has none."], "caution": "Some of these results are doubtful; see the notes after them.", "values": {"band_gap_eV": 0.0, "gap_of_one_spin_eV": 4.9, "sizes_of_the_largest_moments_within_atomic_spheres_μB": {"Ce": 0.96, "Cu": 0.57}}, "structure": {"cell": {"a": 7.413}, "sites": [["Li", "8c", 0.25, 0.25, 0.25], ["Ce", "2a", 0, 0, 0], ["Cu", "6b", 0, 0.5, 0.5], ["F", "24g", 0, 0.1732, 0.2987]], "relaxed_in": "r²SCAN+U (U = 1 eV on Ce)", "starting_structure": "a calculated one from the Alexandria database"}, "ground_state": {"method": "r²SCAN+U", "program": "dft", "energy_above_hull_meV_per_atom": 27, "band_gap_eV": 0.0, "magnetic_order": "ferromagnetic", "kind_of_order_is_decided_in_this_method": false}, "notes_on_the_results": {"notes": ["It is a half-metal in HSE06: the majority spin has a gap of 4.90 eV, with the Fermi level about 2.4 eV above the gap's lower edge.", "HSE06's state is the lower of two that were found with the d or f orbitals filled differently, by 69 meV per atom.", "In r²SCAN+U it is a half-metal too.", "The remaining notes are on the crystal's structure and ground state.", "The magnetic order is undecided, since the lowest states are too close to rank with confidence.", "The ground state's Fermi level lies less than 0.1 eV above a gap of about 0.4 eV, with 1 electron between them for every 20 atoms, and less than 0.1 eV below a gap of about 1.6 eV, with 2 holes between them for every 20 atoms.", "The crystal comes out as a metal with its U, which suits insulators: a U favours moments, and an order of charges or orbitals that would open a gap can be missed."], "on_the_method": {"known_error": "In our tests HSE06 and r²SCAN disagreed on which magnets are half-metals, as on Co₂MnSi and Co₂FeSi, and we have no test of one spin's gap against measurement."}}, "run_times": {"this_property": ["HSE06 single point with band energies (20 atoms, 5×5×5 k-mesh, bands at 6 k-points, spin-polarised): 12 min on 16 vCPUs (Intel Xeon).", "HSE06 single point with band energies (20 atoms, 5×5×5 k-mesh, bands at 6 k-points, spin-polarised): 4.3 min on 32 vCPUs (Intel Xeon).", "PBEsol+U single point, 2 runs (20 atoms, 3×3×3 k-mesh, spin-polarised): 10 to 23 s each on 4 vCPUs (Intel Xeon).", "PBEsol+U search for the lowest filling of the orbitals (20 atoms, 3×3×3 k-mesh, spin-polarised, light settings): 6.8 min on 4 vCPUs (Intel Xeon).", "Together these used 6.0 vCPU-hours."]}}